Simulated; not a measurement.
{"formula": "Ba2Pt4AgGa3", "space_group": "P-4m2", "property": "optical response and colour of a metal", "method": {"name": "r²SCAN", "program": "dft", "known_error": "In our tests on 21 metals, its reflectance near 633 nm missed the measured one by 4 percentage points in the median, but by 19 to 28 in copper, TiN and AuAl₂, and in an earlier test by 38 in VN."}, "notes": ["The spectrum is that of independent particles, without local fields or spin–orbit coupling. The free electrons' damping isn't calculated, but taken as 0.1 eV. The transitions between bands are smeared by 0.1 eV, and their lifetimes, which would smooth peaks and dips, are left out.", "A reflectance is a flat surface's at normal incidence, and the colour is that of its mirror reflection in daylight. They and ε are means over polarisations. The film is free-standing and has that mean ε, and the sunlight is AM1.5G. The sphere is far smaller than the wavelength, and a value for a range is a mean over photon energy. The dip is the lowest clear local minimum from 390 to 750 nm, and its place is only rough.", "The lowest plasmon is taken as the first energy at which ε₁ rises through zero with an ε₂ under 2, or under 5 if that zero is sharp. The strongest peak of energy loss can lie far higher. Over 8 eV ε₁ often grazes zero, so the plasmon can be many eV wide, and another zero could have counted. Its energy hasn't been tested against measurement."], "values": {"unscreened_plasma_energy_of_free_electrons_eV": 4.28, "least_unscreened_plasma_energy_over_polarisations_eV": 2.84, "polarisation_of_plasmon_and_onset": "across c", "lowest_plasmon_eV": 11.61, "interband_onset_eV": null, "reflectance_percent": {"450 nm": 43, "550 nm": 50, "633 nm": 56, "650 nm": 56}, "permittivity_at_633_nm": {"ε1": -4.1, "ε2": 15}, "dip_in_reflectance": {"wavelength_nm": 440, "reflectance_percent": 42}, "interband_ε2": {"0.5 eV": 69, "0.75 eV": 33, "1 eV": 36, "1.25 eV": 25, "1.5 eV": 16, "2 eV": 14, "3 eV": 9.8, "5 eV": 4.8}, "plasmonic_quality_−ε1/ε2_at_633_nm": 0.28, "colour_CIELAB": {"L*": 77, "a*": 2, "b*": 7, "C*": 8}, "sunlight_absorbed_by_an_opaque_piece_percent": 40, "daylight_through_a_10_nm_film_percent": 35, "width_of_hyperbolic_range_eV": 0.0, "absorption_of_a_small_sphere_in_water_um2_per_um3": {"400 to 700 nm": 23, "700 to 1350 nm": 6.8}, "mean_interband_ε2_from_800_to_2500_nm": 32}, "structure": {"cell": {"a": 4.508, "c": 10.49}, "sites": [["Ba", "2g", 0, 0.5, 0.2484], ["Pt", "1a", 0, 0, 0], ["Pt", "1b", 0.5, 0.5, 0], ["Pt", "2g", 0, 0.5, 0.6433], ["Ag", "1c", 0.5, 0.5, 0.5], ["Ga", "1d", 0, 0, 0.5], ["Ga", "2g", 0, 0.5, 0.8855]], "relaxed_in": "r²SCAN", "starting_structure": "a calculated one from the Alexandria database"}, "ground_state": {"method": "r²SCAN", "program": "dft", "energy_above_hull_meV_per_atom": 64, "magnetic_order": "none"}, "notes_on_the_results": {"notes": ["The free electrons' plasma energy is 4.28 eV (4.8 across c and 2.8 along c). The plasmon is given for light polarised across c, where the crystal conducts best. That polarisation's ε₁ first rises through zero at 3.01 eV, but with an ε₂ of 11 that is too damped to count as a plasmon. The lowest zero that is sharp, or has little loss, is the plasmon at 11.61 eV.", "For light polarised across c, the ε₂ of the transitions between bands is already over 1 at 0.3 eV, the lowest energy that is looked at, so no onset is given. A clear window, in which it stays under 1 just above the plasmon, is looked for only where the plasmon lies under 5 eV.", "At 633 nm, depending on the polarisation, it reflects 53% across c and 62% along c, a contrast of 9 points.", "The absorption of a small sphere of it in water has no strong, clear peak between 0.5 and 5 eV, but rises to 77 μm² per μm³ by 5 eV. The sphere's plasmon needs ε₁ near −3.5 and a small ε₂.", "From 4.25 eV to 5.21 eV, ε₁ is negative for one polarisation and positive for another, and that is the widest of several such stretches. But to count as hyperbolic it has to be larger in size than ε₂ in both, and no such range is 0.05 eV wide. Within that stretch it comes nearest at 4.52 eV, where ε is −1.5 + 5.2i across c and 1.3 + 5.8i along c."]}, "run_times": {"this_property": ["r²SCAN single point with independent-particle optics (10 atoms, 294 k-points, 147-point k-mesh for the optics, 170 bands, k·p interpolation between the k-points): 93 s on 4 vCPUs (AMD EPYC)."]}}